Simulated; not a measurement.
{"formula": "Sc5Pt6In", "space_group": "Immm", "property": "electric field gradients and quadrupole couplings", "method": {"name": "r²SCAN", "program": "dft", "known_error": "These runs use's own PAW data, which differ from the ground state's."}, "notes": ["The gradients are for atoms at rest. Vzz is the tensor's principal value of largest size. A coupling is the size of eQVzz/h, for the isotope's tabulated quadrupole moment Q (Stone, IAEA, INDC(NDS)-0833, 2021). A site's number counts its element's sites in the structure's order.", "Spin–orbit coupling is left out, which can move the gradients at and beside Pt and In. In our tests it moved some heavy elements' by next to nothing, and Bi's in Bi₂Se₃ by over half."], "caution": "Some of these results are doubtful; see the notes after them.", "structure": {"cell": {"a": 4.632, "b": 6.599, "c": 13.893}, "sites": [["Sc", "2a", 0, 0, 0], ["Sc", "4i", 0, 0, 0.3401], ["Sc", "4j", 0.5, 0, 0.1685], ["Pt", "4h", 0, 0.2696, 0.5], ["Pt", "8l", 0, 0.2415, 0.1731], ["In", "2d", 0.5, 0, 0.5]], "relaxed_in": "r²SCAN", "starting_structure": "a calculated one from the Alexandria database"}, "values": {"sites": {"Sc1": {"Vzz_1e21_V_per_m2": -2.93, "asymmetry": 0.04, "isotope": "45Sc", "quadrupole_coupling_size_MHz": 15.6, "highest_NQR_line_MHz": 3.34}, "Sc2": {"Vzz_1e21_V_per_m2": 1.29, "asymmetry": 0.04, "isotope": "45Sc", "quadrupole_coupling_size_MHz": 6.86, "highest_NQR_line_MHz": 1.47}, "Sc3": {"Vzz_1e21_V_per_m2": 0.12, "asymmetry": 0.55, "isotope": "45Sc", "quadrupole_coupling_size_MHz": 0.628, "highest_NQR_line_MHz": 0.13}, "Pt1": {"Vzz_1e21_V_per_m2": 9.63, "asymmetry": 0.2, "Vzz_axis": "along c"}, "Pt2": {"Vzz_1e21_V_per_m2": -2.9, "asymmetry": 0.89, "Vzz_axis": "at 60° to its shortest bond (to Sc)"}, "In": {"Vzz_1e21_V_per_m2": -2.25, "asymmetry": 0.55, "isotope": "115In", "quadrupole_coupling_size_MHz": 41.9, "highest_NQR_line_MHz": 6.81}}}, "ground_state": {"method": "r²SCAN", "program": "dft", "energy_above_hull_meV_per_atom": 4, "magnetic_order": "none"}, "notes_on_the_results": {"notes": ["At Pt2, a coarser mesh of k-points changes the gradient by 11%.", "By Löwdin's projections in the DFT code, Pt1's d orbitals hold 9.07 electrons, and dxy + dx²−y² − (dxz + dyz)/2 − dz² is +0.01, with z along the axis of Vzz; Pt2's d orbitals hold 9.05 electrons, and dxy + dx²−y² − (dxz + dyz)/2 − dz² is 0.00, with z along the axis of Vzz. These counts move charge from anions to cations, so they compare only between sites with like neighbours, and to about 0.03 electron. A positive imbalance makes Vzz more positive, but uneven p orbitals, which aren't counted, often outweigh it.", "The gradient at Pt1 and Pt2 is what is left of large parts that cancel.", "At Sc1, Sc2, Sc3 and In, a coarser mesh of k-points may change the gradient by up to a quarter, or by 0.04 × 10²¹ V/m² where it is small.", "We haven't compared a gradient at Pt1 and Pt2 with measurement, so the known error doesn't cover it.", "Where the asymmetry is near 1, Vzz's sign and axis say little."]}, "run_times": {"this_property": ["r²SCAN single point with electric field gradients (12 atoms, 960 k-points): 90 s on 4 vCPUs (Intel Xeon).", "r²SCAN single point with electric field gradients on a coarser k-mesh as a check (12 atoms, 432 k-points): 31 s on 4 vCPUs (Intel Xeon).", "r²SCAN single point (12 atoms, 432 k-points): 14 s on 16 vCPUs (Intel Xeon).", "Together these used 12 vCPU-minutes."]}}